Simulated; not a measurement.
{"formula": "SbAsSe3", "space_group": "Pnma", "property": "point defect", "of": {"defect": "Co on As's site"}, "method": {"name": "HSE06 supercell at one k-point, with the atoms held where r²SCAN+rVV10 left them after a search in PBEsol, and corrected for its size", "program": "VASP 6.6.1, with our DFT code for the band gap and the permittivities, and pydefect 0.10.1 for the correction", "known_error": "Twelve levels of V to Ni in five semiconductors, none an oxide or halide, lay 0.2 eV too near the valence band on average and up to 0.75."}, "notes": ["Charges from +2 to −2 were calculated, in a supercell of 60 atoms whose images lie 9.6 Å apart. There, at one mean-value k-point, away from Γ, VASP relaxed 25 defect structures with PBEsol, and then, with r²SCAN+rVV10, the best at each charge that the defect held. A relaxation stops, often at its first step in the second functional, once it is predicted to gain under 4 meV more in the first or 8 meV in the second, and that gain is counted. One that runs out of steps may have up to 50 meV left. The size correction (after Kumagai and Oba) uses a static permittivity of 23 to 132 by axis.", "Where Co has a partly filled d or f shell, its levels are less sure, since its structures and spins come from semilocal functionals, and a hybrid too can misplace such a shell.", "An electron that might trap itself beside it wasn't sought. Only the nearest neighbours are listed, so longer bonds may be left out.", "The remaining notes are on the crystal's structure and ground state.", "Without spin–orbit coupling, a narrow gap in r²SCAN+rVV10 of a compound of Sb, Te, Hg or Tl can be too wide as well as too narrow."], "caution": "Some of these results are doubtful; see the notes after them.", "structure": {"cell": {"a": 9.62, "b": 3.872, "c": 13.866}, "sites": [["Sb", "4c", 0.0293, 0.25, 0.1361], ["As", "4c", 0.1468, 0.25, 0.555], ["Se", "4c", 0.1656, 0.25, 0.9725], ["Se", "4c", 0.2991, 0.25, 0.7099], ["Se", "4c", 0.5023, 0.25, 0.1199]], "relaxed_in": "r²SCAN+rVV10", "starting_structure": "a calculated one from the Alexandria database"}, "values": {"host_band_gap_eV": 0.93, "stable_charges": [0, -1], "further_charges_may_be_stable": true, "transition_levels": [{"charges": "0/-1", "above_valence_band_eV": null, "below_conduction_band_eV": null}]}, "ground_state": {"method": "r²SCAN+rVV10", "program": "our DFT code", "energy_above_hull_meV_per_atom": 14, "magnetic_order": "none"}, "notes_on_the_results": {"notes": ["VASP then ran HSE06 on four of the defect's structures and on the perfect cell, with the atoms held. Those are the states that were stable in r²SCAN or might become so, with any other spin that lay lowest in PBEsol but that neither of the two could hold, and the hybrid hasn't tested any other charge. The valence-band top is the perfect cell's highest level, moved by r²SCAN's step from its k-point to the true top, and the gap of 0.9 eV is HSE06's by our DFT code. These values leave out spin–orbit coupling, which narrows the ground state's gap by 0.03 eV.", "As the Fermi level rises through the gap, the defect's charge goes from 0 to −1. (0/−1) isn't settled: at a charge of 0, a further hole may well be held like the one before it, but this method can't show by how much. It isn't known whether the defect can turn positive.", "Counting from the valence-band top, the study from r²SCAN+rVV10's energies, in the same gap, has (0/−1) at 0.63 eV.", "At a charge of −1, with three unpaired electrons and 91% of the atoms' spin on one Co, it has 6 Se at 2.56 to 2.79 Å, where As had 6 Se at 2.57 to 2.88 Å.", "In HSE06 some of the charge is in a band at a charge of +2, so that state is left out.", "These further numbers aren't settled. By HSE06's own states, at +2, 0, −1 and −2, (0/−1) lies 0.07 eV inside the valence band.", "In r²SCAN another spin lay about as low at a charge of −1. The hybrid may not have been run with that spin, so such a charge may be more stable than it seems here."]}, "run_times": {"this_property": ["Our DFT code, r²SCAN single point, 2 runs (20 atoms): 14 s (20 k-points) and 42 s (72 k-points) on 4 vCPUs.", "Our DFT code, r²SCAN single point with band energies (20 atoms, 48 k-points, bands at 75 k-points): 3 s on one H100 GPU.", "Our DFT code, r²SCAN single point with band energies, 4 runs (20 atoms, 48 k-points): from 17 s (bands at 17 k-points) to 67 s (bands at 24 k-points) on 4 vCPUs, summing to 2.1 min.", "Our DFT code, HSE06 single point with band energies (20 atoms, 32 k-points, bands at 9 k-points): 10 min on 32 vCPUs (Intel Xeon).", "Our DFT code, r²SCAN single point with band energies (20 atoms, 48 k-points, bands at 4 k-points): 35 s on 4 vCPUs (Intel Xeon 6975P-C).", "Our DFT code, r²SCAN DFPT Γ-point phonons, permittivity and Born charges with their ground state (20 atoms, 72 k-points, further k-points of its own for the field's response): 14 s on one H100 GPU.", "pydefect, finite-size charge corrections, 32 runs: 2 to 4 s each on 4 vCPUs (AMD EPYC), summing to 80 s.", "Its runs, timed or not, include those on the perfect crystal, and the semilocal search for the defect's structures."]}}